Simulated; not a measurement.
{"material": "amorphous B₂O₃ on InGaAs₂", "family": "amorphous insulators on silicon, germanium and other cubic channels", "design": {"channel": "InGaAs2", "host": "B", "guest": null, "share": 0.4, "nitrogen": 0}, "what": "one periodic stack of amorphous B₂O₃ and InGaAs₂(001), with two interfaces", "formula": "Ga24In24As40B72O120", "method": "A stack is periodic, with two abrupt interfaces on InGaAs₂(001), and has no native oxide, interlayer, hydrogen or fixed charge. Both of the channel's faces end in Ga and In. The insulator has just enough extra anions to take the electrons of the faces' cut bonds. The channel is an unstrained, ordered cell of eight atoms, and not a random alloy. The insulator was melted and quenched between the faces by the learned potential PET-MAD, with every mass set to 25 u, under restraints that keep the channel whole, its back bonds free of anions, the anions apart and the film unpolarised. Then r²SCAN relaxed it for up to about eight steps at one k-point, with the channel's inner planes held, and lined up the two sides by the potentials at their atoms. The insulator's edges are medians over 6 cells of the glass alone, which PET-MAD quenched and r²SCAN relaxed. They are from PBE0 with 1/ε∞ of exact exchange, in one snapshot of PET-MAD's zero-point and 300 K vibrations. The channel's edges are HSE06's at r²SCAN's lattice, with the valence edge raised as spin–orbit coupling raises r²SCAN's. The code is our DFT code, but for the channel's lattice and spin–orbit shift and the glass's ε∞, which are VASP's.", "check_against_measurements": {"summary": "This method failed its check, against internal photoemission from one group on 12 channels and photoemission from seven groups on silicon. Between channels, a change in the insulator's conduction edge over the channel's valence edge was 0.68 eV off (root mean square), where 0.5 was allowed and predicting no change gives 0.70. A change of insulator was 0.69 eV off for electrons, against 0.64, and 0.87 for holes, against 0.92. Without silica, both were about twice as far off as predicting no change. Against internal photoemission, the conduction edges of insulators other than silica lay 0.5 eV too low on silicon, on average, and 0.5 eV too high on germanium. Barriers for holes were 0.7 eV too high on average, and Al₂O₃'s and HfO₂'s on silicon 0.9 to 2.3 eV too high. Nine of the alloy channels weren't compared, SiGe among them. The channel's gap, which the barrier for electrons subtracts, is unchecked, as are the density, the permittivity and the bonds.", "properties": {}}, "caveats": ["The potential feels no long-range field, and it sets where the ions near the interface end up, and so the interface's dipole. Melting eight pairs again in r²SCAN moved their mean barriers by up to 0.7 eV, and the standard errors leave that out.", "A stack has a gap if r²SCAN gives it over 0.3 eV at its one k-point. The others are averaged in, and the mean is unsound if they are the majority.", "By our own rule, a cell is partly crystallised if its cations' strongest Bragg peak is over half a perfect crystal's. Glassy ones have 0.15 to 0.4 of it, and some lie between.", "The hybrid's gaps of these glasses can miss those of real films by about 2 eV either way. Silica's is 9.9 eV against a measured 8.9 (Afanas'ev and Stesmans, 2000)."], "this_stack": {"electron_barrier_ev": 4.875, "hole_barrier_ev": 4.988, "r2scan_gap_at_one_k_point_ev": 1.475}, "mean_of_all_stacks": {"electron_barrier_ev": 5.059, "hole_barrier_ev": 4.804, "percent_with_a_gap": 100.0}, "partly_crystallised": false, "strongest_bragg_peak_of_the_cations": 0.112, "mean_atom_of_the_channel_faces": {"bonds_to_insulator_anions": 2.062, "bonds_to_insulator_cations": 0.0, "bonds_along_the_face": 0.0, "share_with_under_four_bonds": 0.062}, "largest_force_left_ev_angstrom": 0.112, "quench_ps": 13.8, "structure_from_learned_potential": {"lattice_angstrom": [[11.782, 0.0, 0.0], [0.0, 11.782, 0.0], [0.0, 0.0, 36.603]], "sites_fractional": [["Ga", 0.9943, 0.9941, 0.3888], ["In", 0.2434, 0.1981, 0.4044], ["Ga", 0.9881, 0.4741, 0.3965], ["In", 0.29, 0.7824, 0.4006], ["Ga", 0.4973, 0.9749, 0.398], ["In", 0.7615, 0.2742, 0.4049], ["Ga", 0.5166, 0.5099, 0.3982], ["In", 0.7812, 0.7646, 0.4031], ["As", 0.1291, 0.3588, 0.3642], ["As", 0.3882, 0.1114, 0.3589], ["As", 0.1202, 0.8627, 0.3598], ["As", 0.3887, 0.6287, 0.3613], ["As", 0.6158, 0.3694, 0.3606], ["As", 0.8744, 0.1333, 0.3599], ["As", 0.6269, 0.8633, 0.3617], ["As", 0.8943, 0.6262, 0.3608], ["Ga", 0.0015, 0.2503, 0.3219], ["In", 0.246, 0.997, 0.3198], ["Ga", 0.0001, 0.7462, 0.3197], ["In", 0.2512, 0.4983, 0.323], ["Ga", 0.4983, 0.2502, 0.3215], ["In", 0.7473, 0.9998, 0.3212], ["Ga", 0.5034, 0.7482, 0.321], ["In", 0.7501, 0.501, 0.3228], ["As", 0.1151, 0.125, 0.2816], ["As", 0.385, 0.375, 0.2816], ["As", 0.1151, 0.625, 0.2816], ["As", 0.385, 0.875, 0.2816], ["As", 0.6151, 0.125, 0.2816], ["As", 0.885, 0.375, 0.2816], ["As", 0.6151, 0.625, 0.2816], ["As", 0.885, 0.875, 0.2816], ["Ga", 0.0, 0.0, 0.2414], ["In", 0.25, 0.25, 0.2414], ["Ga", 0.0, 0.5, 0.2414], ["In", 0.25, 0.75, 0.2414], ["Ga", 0.5, 0.0, 0.2414], ["In", 0.75, 0.25, 0.2414], ["Ga", 0.5, 0.5, 0.2414], ["In", 0.75, 0.75, 0.2414], ["As", 0.1151, 0.375, 0.2012], ["As", 0.385, 0.125, 0.2012], ["As", 0.1151, 0.875, 0.2012], ["As", 0.385, 0.625, 0.2012], ["As", 0.6151, 0.375, 0.2012], ["As", 0.885, 0.125, 0.2012], ["As", 0.6151, 0.875, 0.2012], ["As", 0.885, 0.625, 0.2012], ["Ga", 0.0, 0.25, 0.1609], ["In", 0.25, 0.0, 0.1609], ["Ga", 0.0, 0.75, 0.1609], ["In", 0.25, 0.5, 0.1609], ["Ga", 0.5, 0.25, 0.1609], ["In", 0.75, 0.0, 0.1609], ["Ga", 0.5, 0.75, 0.1609], ["In", 0.75, 0.5, 0.1609], ["As", 0.1151, 0.125, 0.1207], ["As", 0.385, 0.375, 0.1207], ["As", 0.1151, 0.625, 0.1207], ["As", 0.385, 0.875, 0.1207], ["As", 0.6151, 0.125, 0.1207], ["As", 0.885, 0.375, 0.1207], ["As", 0.6151, 0.625, 0.1207], ["As", 0.885, 0.875, 0.1207], ["Ga", 0.0021, 0.0027, 0.0813], ["In", 0.2494, 0.2534, 0.0789], ["Ga", 0.9963, 0.5022, 0.0801], ["In", 0.2434, 0.7571, 0.0814], ["Ga", 0.503, 0.9979, 0.0825], ["In", 0.7481, 0.2551, 0.0784], ["Ga", 0.5019, 0.4934, 0.0813], ["In", 0.7515, 0.7467, 0.0806], ["As", 0.1206, 0.3921, 0.0373], ["As", 0.3837, 0.1123, 0.0423], ["As", 0.1135, 0.8842, 0.0392], ["As", 0.3832, 0.6251, 0.0479], ["As", 0.6079, 0.3721, 0.0374], ["As", 0.8871, 0.1216, 0.0395], ["As", 0.6165, 0.8753, 0.0432], ["As", 0.871, 0.6124, 0.0387], ["Ga", 0.0147, 0.2446, 0.0063], ["In", 0.2821, 0.9709, 0.9974], ["Ga", 0.9791, 0.7564, 0.0071], ["In", 0.2632, 0.5248, 0.9981], ["Ga", 0.5283, 0.1993, 0.0038], ["In", 0.7458, 0.994, 0.0001], ["Ga", 0.5045, 0.7373, 0.0079], ["In", 0.7013, 0.5258, 0.9946], ["O", 0.5519, 0.9204, 0.7145], ["B", 0.2257, 0.462, 0.9009], ["O", 0.2163, 0.8276, 0.9521], ["B", 0.0608, 0.0251, 0.5315], ["O", 0.3278, 0.628, 0.7536], ["O", 0.501, 0.54, 0.695], ["O", 0.8072, 0.5811, 0.5936], ["B", 0.8738, 0.1339, 0.5275], ["O", 0.4726, 0.8202, 0.5241], ["B", 0.9385, 0.4172, 0.6397], ["O", 0.631, 0.5778, 0.4825], ["B", 0.7251, 0.4558, 0.8617], ["O", 0.4166, 0.9495, 0.783], ["O", 0.2292, 0.794, 0.7333], ["O", 0.6546, 0.649, 0.6291], ["B", 0.375, 0.4192, 0.9459], ["O", 0.146, 0.5663, 0.5238], ["O", 0.0448, 0.9202, 0.6888], ["O", 0.4322, 0.447, 0.4346], ["O", 0.0909, 0.0886, 0.4195], ["O", 0.5244, 0.3523, 0.7164], ["B", 0.267, 0.2353, 0.5421], ["O", 0.069, 0.2154, 0.4695], ["O", 0.7165, 0.4053, 0.707], ["O", 0.0611, 0.7869, 0.9129], ["O", 0.9444, 0.7585, 0.7091], ["O", 0.3176, 0.5699, 0.8146], ["O", 0.7527, 0.9276, 0.9382], ["O", 0.861, 0.4526, 0.6653], ["B", 0.9449, 0.8648, 0.6944], ["B", 0.9246, 0.2299, 0.6623], ["O", 0.2687, 0.1825, 0.4679], ["B", 0.7714, 0.5608, 0.7591], ["O", 0.6417, 0.1191, 0.9862], ["B", 0.5067, 0.1468, 0.4452], ["B", 0.1872, 0.8086, 0.7682], ["O", 0.3504, 0.1662, 0.5279], ["B", 0.4893, 0.0182, 0.7155], ["O", 0.4674, 0.2507, 0.4315], ["B", 0.5517, 0.8175, 0.7307], ["B", 0.3616, 0.7958, 0.5198], ["O", 0.2636, 0.4406, 0.9353], ["O", 0.2097, 0.6979, 0.4455], ["O", 0.9332, 0.1397, 0.9197], ["B", 0.8089, 0.3739, 0.6877], ["O", 0.0698, 0.6979, 0.9709], ["B", 0.5864, 0.8428, 0.5185], ["O", 0.7259, 0.9598, 0.8245], ["B", 0.5783, 0.4934, 0.5634], ["O", 0.5408, 0.8782, 0.829], ["B", 0.4588, 0.3503, 0.452], ["O", 0.3947, 0.4182, 0.9819], ["O", 0.8291, 0.4929, 0.7846], ["O", 0.3703, 0.7002, 0.6964], ["B", 0.7273, 0.3272, 0.4859], ["O", 0.8604, 0.7675, 0.9202], ["B", 0.9372, 0.0898, 0.8182], ["O", 0.0692, 0.5396, 0.4367], ["O", 0.8915, 0.9191, 0.4218], ["B", 0.46, 0.4327, 0.6989], ["O", 0.5647, 0.7204, 0.7106], ["B", 0.0757, 0.0015, 0.7724], ["B", 0.2504, 0.5263, 0.8407], ["B", 0.2859, 0.1336, 0.829], ["B", 0.848, 0.6923, 0.706], ["O", 0.2284, 0.2084, 0.8491], ["O", 0.8889, 0.3815, 0.4152], ["O", 0.0365, 0.0576, 0.8029], ["O", 0.1819, 0.272, 0.5189], ["O", 0.4577, 0.1075, 0.477], ["O", 0.3008, 0.0781, 0.9547], ["B", 0.308, 0.7606, 0.9642], ["O", 0.1048, 0.9596, 0.504], ["O", 0.1203, 0.1739, 0.901], ["B", 0.306, 0.708, 0.7268], ["O", 0.0136, 0.0225, 0.6046], ["B", 0.5185, 0.3032, 0.9356], ["B", 0.2327, 0.2442, 0.6102], ["O", 0.8318, 0.9853, 0.6245], ["O", 0.7822, 0.5575, 0.8675], ["O", 0.3, 0.122, 0.791], ["O", 0.943, 0.1184, 0.6575], ["O", 0.8419, 0.9103, 0.6844], ["B", 0.7032, 0.3886, 0.926], ["B", 0.2843, 0.6418, 0.7877], ["O", 0.2944, 0.507, 0.8748], ["B", 0.7249, 0.0026, 0.5047], ["B", 0.6383, 0.9157, 0.8444], ["O", 0.1352, 0.0672, 0.5574], ["B", 0.9312, 0.044, 0.6295], ["O", 0.7823, 0.0549, 0.8882], ["O", 0.9409, 0.1192, 0.8546], ["O", 0.6499, 0.9067, 0.882], ["O", 0.7093, 0.8377, 0.6406], ["O", 0.6003, 0.5955, 0.5465], ["B", 0.3003, 0.0927, 0.6941], ["B", 0.863, 0.9866, 0.4515], ["O", 0.6495, 0.0724, 0.7772], ["B", 0.4774, 0.6503, 0.7003], ["O", 0.7772, 0.9564, 0.4739], ["O", 0.3575, 0.4029, 0.6848], ["O", 0.5045, 0.4169, 0.5483], ["O", 0.9782, 0.3078, 0.6404], ["O", 0.3099, 0.6495, 0.9606], ["B", 0.3159, 0.3027, 0.6715], ["B", 0.6777, 0.6212, 0.4505], ["O", 0.3222, 0.206, 0.9056], ["O", 0.0682, 0.0478, 0.7387], ["O", 0.3894, 0.8255, 0.9826], ["O", 0.9546, 0.4629, 0.8571], ["O", 0.0022, 0.4216, 0.5232], ["B", 0.1718, 0.2254, 0.4858], ["O", 0.2902, 0.8841, 0.51], ["O", 0.35, 0.0394, 0.841], ["O", 0.8409, 0.0982, 0.7971], ["B", 0.0406, 0.1797, 0.9277], ["O", 0.654, 0.3469, 0.5145], ["O", 0.6702, 0.2524, 0.7469], ["O", 0.3833, 0.9065, 0.4222], ["O", 0.6304, 0.9515, 0.5187], ["B", 0.9154, 0.3458, 0.5163], ["O", 0.9759, 0.4851, 0.6124], ["O", 0.6302, 0.3074, 0.9415], ["O", 0.265, 0.311, 0.6382], ["O", 0.5758, 0.0801, 0.4252], ["B", 0.196, 0.6717, 0.5234], ["O", 0.7894, 0.6834, 0.6746], ["O", 0.5475, 0.8063, 0.7683], ["B", 0.7178, 0.4812, 0.7973], ["O", 0.8703, 0.8495, 0.9815], ["B", 0.0276, 0.1287, 0.4482], ["B", 0.8873, 0.1053, 0.887], ["O", 0.4637, 0.3444, 0.4894], ["O", 0.6087, 0.6639, 0.9819], ["O", 0.7613, 0.4622, 0.9462], ["B", 0.1149, 0.7686, 0.9453], ["B", 0.6215, 0.1477, 0.7497], ["O", 0.3127, 0.6891, 0.5257], ["O", 0.1279, 0.7661, 0.5184], ["O", 0.631, 0.4787, 0.5961], ["B", 0.1049, 0.0835, 0.5933], ["O", 0.1386, 0.5005, 0.8331], ["B", 0.9602, 0.7317, 0.905], ["O", 0.6586, 0.542, 0.7706], ["O", 0.7638, 0.1039, 0.5195], ["O", 0.9624, 0.6467, 0.8804], ["B", 0.1394, 0.6182, 0.4416], ["B", 0.5407, 0.3684, 0.5164], ["O", 0.9747, 0.5889, 0.5581], ["B", 0.6358, 0.3374, 0.7235], ["B", 0.7384, 0.0464, 0.7996], ["B", 0.8313, 0.8434, 0.9464], ["O", 0.4589, 0.2107, 0.9523], ["O", 0.9134, 0.2417, 0.5341], ["O", 0.065, 0.2223, 0.9612], ["B", 0.2231, 0.1945, 0.8868], ["O", 0.115, 0.4351, 0.894], ["O", 0.2711, 0.2733, 0.5764], ["B", 0.1039, 0.0055, 0.7053], ["O", 0.1926, 0.0542, 0.688], ["O", 0.8192, 0.6316, 0.7358], ["O", 0.6803, 0.4323, 0.8282], ["B", 0.9166, 0.5514, 0.5882], ["O", 0.7077, 0.3793, 0.8886], ["O", 0.8359, 0.3695, 0.4908], ["B", 0.3635, 0.1518, 0.4916], ["O", 0.7696, 0.6893, 0.452], ["O", 0.1239, 0.8981, 0.7791], ["O", 0.5389, 0.1179, 0.7255], ["O", 0.3309, 0.2029, 0.6895], ["B", 0.1758, 0.8692, 0.5107], ["O", 0.4566, 0.3889, 0.9207], ["O", 0.6904, 0.2754, 0.4555], ["B", 0.3555, 0.1607, 0.9384], ["B", 0.0399, 0.5252, 0.5347], ["B", 0.5049, 0.879, 0.7934], ["B", 0.7921, 0.9128, 0.6505], ["B", 0.7167, 0.7251, 0.6491], ["B", 0.7275, 0.9645, 0.902], ["B", 0.699, 0.5688, 0.6069], ["O", 0.9217, 0.0885, 0.4564], ["B", 0.0698, 0.4652, 0.8607], ["O", 0.6298, 0.5988, 0.4169], ["B", 0.3625, 0.0279, 0.8032], ["O", 0.6573, 0.7542, 0.5133], ["O", 0.9482, 0.0452, 0.5309], ["O", 0.2131, 0.7309, 0.7951], ["O", 0.3803, 0.0135, 0.7032], ["B", 0.6292, 0.6407, 0.514], ["O", 0.1636, 0.1523, 0.6159], ["O", 0.8473, 0.2639, 0.6879], ["B", 0.8967, 0.5569, 0.8687]]}, "structure_after_r2scan": {"lattice_angstrom": [[11.782, 0.0, 0.0], [0.0, 11.782, 0.0], [0.0, 0.0, 36.603]], "sites_fractional": [["Ga", 0.9892, 0.0022, 0.3904], ["In", 0.2344, 0.205, 0.4036], ["Ga", 0.9856, 0.4745, 0.3971], ["In", 0.2899, 0.7894, 0.4016], ["Ga", 0.496, 0.985, 0.3975], ["In", 0.7556, 0.2812, 0.4069], ["Ga", 0.5166, 0.5206, 0.3982], ["In", 0.7793, 0.7714, 0.4037], ["As", 0.1271, 0.3633, 0.3634], ["As", 0.3819, 0.1165, 0.359], ["As", 0.1156, 0.8667, 0.3622], ["As", 0.387, 0.6355, 0.3613], ["As", 0.6123, 0.3745, 0.3614], ["As", 0.8702, 0.1394, 0.3605], ["As", 0.6259, 0.869, 0.3622], ["As", 0.8919, 0.6286, 0.362], ["Ga", 0.0007, 0.2503, 0.3218], ["In", 0.2437, 0.9953, 0.3203], ["Ga", 0.0005, 0.747, 0.3205], ["In", 0.253, 0.5007, 0.323], ["Ga", 0.4982, 0.2512, 0.3218], ["In", 0.7492, 0.0017, 0.3214], ["Ga", 0.5047, 0.7514, 0.3211], ["In", 0.7498, 0.5017, 0.3231], ["As", 0.1151, 0.125, 0.2816], ["As", 0.385, 0.375, 0.2816], ["As", 0.1151, 0.625, 0.2816], ["As", 0.385, 0.875, 0.2816], ["As", 0.6151, 0.125, 0.2816], ["As", 0.885, 0.375, 0.2816], ["As", 0.6151, 0.625, 0.2816], ["As", 0.885, 0.875, 0.2816], ["Ga", 0.0, 0.0, 0.2414], ["In", 0.25, 0.25, 0.2414], ["Ga", 0.0, 0.5, 0.2414], ["In", 0.25, 0.75, 0.2414], ["Ga", 0.5, 0.0, 0.2414], ["In", 0.75, 0.25, 0.2414], ["Ga", 0.5, 0.5, 0.2414], ["In", 0.75, 0.75, 0.2414], ["As", 0.1151, 0.375, 0.2012], ["As", 0.385, 0.125, 0.2012], ["As", 0.1151, 0.875, 0.2012], ["As", 0.385, 0.625, 0.2012], ["As", 0.6151, 0.375, 0.2012], ["As", 0.885, 0.125, 0.2012], ["As", 0.6151, 0.875, 0.2012], ["As", 0.885, 0.625, 0.2012], ["Ga", 0.0, 0.25, 0.1609], ["In", 0.25, 0.0, 0.1609], ["Ga", 0.0, 0.75, 0.1609], ["In", 0.25, 0.5, 0.1609], ["Ga", 0.5, 0.25, 0.1609], ["In", 0.75, 0.0, 0.1609], ["Ga", 0.5, 0.75, 0.1609], ["In", 0.75, 0.5, 0.1609], ["As", 0.1151, 0.125, 0.1207], ["As", 0.385, 0.375, 0.1207], ["As", 0.1151, 0.625, 0.1207], ["As", 0.385, 0.875, 0.1207], ["As", 0.6151, 0.125, 0.1207], ["As", 0.885, 0.375, 0.1207], ["As", 0.6151, 0.625, 0.1207], ["As", 0.885, 0.875, 0.1207], ["Ga", 0.0027, 0.0009, 0.0814], ["In", 0.2491, 0.2529, 0.0793], ["Ga", 0.9937, 0.5037, 0.0807], ["In", 0.2432, 0.7562, 0.0816], ["Ga", 0.4999, 0.0007, 0.0822], ["In", 0.7471, 0.2554, 0.0784], ["Ga", 0.5042, 0.4921, 0.0818], ["In", 0.7497, 0.7483, 0.0803], ["As", 0.1167, 0.3922, 0.0389], ["As", 0.3807, 0.1136, 0.0411], ["As", 0.1114, 0.8801, 0.0386], ["As", 0.3841, 0.6223, 0.0489], ["As", 0.6069, 0.3728, 0.0368], ["As", 0.8857, 0.1195, 0.0404], ["As", 0.6111, 0.8759, 0.0429], ["As", 0.8678, 0.6113, 0.0384], ["Ga", 0.0164, 0.2415, 0.0088], ["In", 0.2807, 0.9633, 0.9982], ["Ga", 0.9744, 0.755, 0.0064], ["In", 0.2625, 0.5179, 0.001], ["Ga", 0.525, 0.2034, 0.0029], ["In", 0.7409, 0.9986, 0.0016], ["Ga", 0.5013, 0.7345, 0.0081], ["In", 0.7003, 0.528, 0.994], ["O", 0.5504, 0.9509, 0.7098], ["B", 0.1798, 0.4342, 0.9034], ["O", 0.2102, 0.8149, 0.9514], ["B", 0.0418, 0.0507, 0.541], ["O", 0.288, 0.625, 0.7609], ["O", 0.45, 0.5808, 0.6997], ["O", 0.7888, 0.608, 0.5916], ["B", 0.8625, 0.1628, 0.5299], ["O", 0.4431, 0.8722, 0.5216], ["B", 0.8765, 0.3895, 0.6226], ["O", 0.6132, 0.602, 0.4819], ["B", 0.6752, 0.5056, 0.8616], ["O", 0.4413, 0.9488, 0.7811], ["O", 0.2131, 0.813, 0.7565], ["O", 0.6582, 0.6345, 0.6402], ["B", 0.344, 0.4007, 0.9444], ["O", 0.1291, 0.6008, 0.5216], ["O", 0.0495, 0.9171, 0.7047], ["O", 0.4346, 0.4662, 0.4364], ["O", 0.0815, 0.0999, 0.4211], ["O", 0.4974, 0.4042, 0.7275], ["B", 0.2649, 0.2252, 0.5431], ["O", 0.0612, 0.2304, 0.4703], ["O", 0.6673, 0.4111, 0.6942], ["O", 0.0564, 0.7825, 0.9111], ["O", 0.9673, 0.7363, 0.7118], ["O", 0.2404, 0.5108, 0.8106], ["O", 0.7522, 0.942, 0.94], ["O", 0.7959, 0.4334, 0.6458], ["B", 0.956, 0.8502, 0.7055], ["B", 0.8854, 0.2241, 0.6595], ["O", 0.2596, 0.1939, 0.468], ["B", 0.8074, 0.5431, 0.7624], ["O", 0.6471, 0.1327, 0.9873], ["B", 0.499, 0.1633, 0.4421], ["B", 0.1395, 0.79, 0.7849], ["O", 0.3475, 0.162, 0.5262], ["B", 0.4849, 0.0458, 0.7152], ["O", 0.4578, 0.2684, 0.4301], ["B", 0.5666, 0.8489, 0.7257], ["B", 0.3346, 0.8382, 0.5167], ["O", 0.2313, 0.4242, 0.9364], ["O", 0.2045, 0.7053, 0.4458], ["O", 0.9261, 0.1726, 0.9258], ["B", 0.7571, 0.3714, 0.6753], ["O", 0.0562, 0.693, 0.9688], ["B", 0.5573, 0.8822, 0.5146], ["O", 0.7258, 0.0159, 0.8283], ["B", 0.5575, 0.5333, 0.5602], ["O", 0.5739, 0.8839, 0.8256], ["B", 0.4522, 0.3652, 0.4521], ["O", 0.373, 0.3982, 0.9799], ["O", 0.8263, 0.505, 0.7978], ["O", 0.3695, 0.7565, 0.7204], ["B", 0.7129, 0.3568, 0.486], ["O", 0.8554, 0.7838, 0.9187], ["B", 0.915, 0.1199, 0.8263], ["O", 0.0708, 0.5421, 0.436], ["O", 0.8849, 0.9322, 0.4242], ["B", 0.4305, 0.4685, 0.7045], ["O", 0.561, 0.7481, 0.7065], ["B", 0.0388, 0.9802, 0.7907], ["B", 0.182, 0.4737, 0.8402], ["B", 0.2865, 0.1053, 0.8292], ["B", 0.8788, 0.6597, 0.7114], ["O", 0.2122, 0.1628, 0.8492], ["O", 0.8988, 0.3693, 0.4159], ["O", 0.9938, 0.0386, 0.8197], ["O", 0.1735, 0.2627, 0.5226], ["O", 0.4481, 0.1165, 0.4724], ["O", 0.3111, 0.0507, 0.9521], ["B", 0.2997, 0.7484, 0.9647], ["O", 0.0732, 0.9965, 0.5092], ["O", 0.1117, 0.1657, 0.9032], ["B", 0.2888, 0.7308, 0.7452], ["O", 0.0313, 0.0171, 0.6196], ["B", 0.4969, 0.2995, 0.933], ["B", 0.2594, 0.23, 0.6133], ["O", 0.8542, 0.9541, 0.6369], ["O", 0.7488, 0.5931, 0.8699], ["O", 0.2827, 0.0802, 0.7916], ["O", 0.9249, 0.1184, 0.6655], ["O", 0.8492, 0.8919, 0.6985], ["B", 0.6657, 0.4138, 0.9227], ["B", 0.2214, 0.6058, 0.791], ["O", 0.2396, 0.459, 0.8725], ["B", 0.7124, 0.0291, 0.5043], ["B", 0.6514, 0.9439, 0.8449], ["O", 0.1256, 0.0687, 0.5667], ["B", 0.9396, 0.0318, 0.641], ["O", 0.7693, 0.09, 0.8962], ["O", 0.9145, 0.1699, 0.8603], ["O", 0.6594, 0.9275, 0.8822], ["O", 0.7229, 0.817, 0.6535], ["O", 0.5761, 0.6383, 0.5449], ["B", 0.282, 0.1131, 0.7056], ["B", 0.8532, 0.0033, 0.4525], ["O", 0.6481, 0.1099, 0.777], ["B", 0.4604, 0.6901, 0.7088], ["O", 0.7638, 0.9777, 0.4743], ["O", 0.3456, 0.4179, 0.6856], ["O", 0.4847, 0.4573, 0.5439], ["O", 0.9193, 0.2828, 0.6289], ["O", 0.3019, 0.6367, 0.9611], ["B", 0.3193, 0.3089, 0.6754], ["B", 0.6706, 0.6367, 0.4507], ["O", 0.3158, 0.1807, 0.9037], ["O", 0.0541, 0.0314, 0.7581], ["O", 0.3799, 0.8139, 0.9836], ["O", 0.8939, 0.4559, 0.8711], ["O", 0.9976, 0.4468, 0.5166], ["B", 0.1633, 0.231, 0.4874], ["O", 0.2591, 0.9219, 0.5055], ["O", 0.3841, 0.0435, 0.8392], ["O", 0.8363, 0.1509, 0.7999], ["B", 0.0413, 0.184, 0.9321], ["O", 0.6405, 0.3795, 0.5147], ["O", 0.6517, 0.2914, 0.7473], ["O", 0.3907, 0.9073, 0.4233], ["O", 0.6133, 0.9849, 0.5176], ["B", 0.9056, 0.3746, 0.5121], ["O", 0.9161, 0.4494, 0.5938], ["O", 0.6072, 0.3217, 0.9383], ["O", 0.316, 0.2922, 0.6385], ["O", 0.5722, 0.1012, 0.4219], ["B", 0.1743, 0.7081, 0.5212], ["O", 0.7946, 0.6551, 0.6867], ["O", 0.5956, 0.8399, 0.7624], ["B", 0.707, 0.5118, 0.7982], ["O", 0.8658, 0.8511, 0.9818], ["B", 0.0179, 0.1442, 0.4492], ["B", 0.8722, 0.1448, 0.8938], ["O", 0.4533, 0.3522, 0.4894], ["O", 0.6054, 0.6648, 0.9812], ["O", 0.7388, 0.4753, 0.942], ["B", 0.1074, 0.7612, 0.9438], ["B", 0.6136, 0.1829, 0.7498], ["O", 0.2904, 0.7307, 0.5239], ["O", 0.102, 0.7999, 0.5172], ["O", 0.6094, 0.5109, 0.5925], ["B", 0.1138, 0.0806, 0.6038], ["O", 0.0678, 0.4528, 0.8384], ["B", 0.9511, 0.7359, 0.9043], ["O", 0.6873, 0.5431, 0.7617], ["O", 0.7565, 0.1273, 0.5193], ["O", 0.943, 0.6444, 0.8822], ["B", 0.1379, 0.6226, 0.4417], ["B", 0.5257, 0.3959, 0.5153], ["O", 0.9552, 0.6033, 0.5554], ["B", 0.6061, 0.3707, 0.7234], ["B", 0.7355, 0.0953, 0.8009], ["B", 0.8282, 0.8531, 0.9467], ["O", 0.4544, 0.1987, 0.9496], ["O", 0.9033, 0.2712, 0.5298], ["O", 0.0808, 0.2069, 0.9659], ["B", 0.2142, 0.1675, 0.8871], ["O", 0.0646, 0.419, 0.9025], ["O", 0.2769, 0.2571, 0.5779], ["B", 0.096, 0.0045, 0.7242], ["O", 0.1759, 0.0706, 0.7088], ["O", 0.8851, 0.5788, 0.7385], ["O", 0.6357, 0.4975, 0.8262], ["B", 0.8837, 0.554, 0.5802], ["O", 0.6402, 0.4278, 0.8861], ["O", 0.8199, 0.4048, 0.4898], ["B", 0.356, 0.1574, 0.4894], ["O", 0.7638, 0.703, 0.4536], ["O", 0.0665, 0.869, 0.7981], ["O", 0.5329, 0.1466, 0.7256], ["O", 0.2966, 0.227, 0.7002], ["B", 0.1459, 0.9051, 0.5104], ["O", 0.4213, 0.373, 0.9178], ["O", 0.6778, 0.2985, 0.4566], ["B", 0.356, 0.1397, 0.9364], ["B", 0.0259, 0.5497, 0.5309], ["B", 0.5407, 0.8924, 0.79], ["B", 0.8064, 0.8901, 0.6634], ["B", 0.724, 0.7037, 0.6612], ["B", 0.7263, 0.9882, 0.9053], ["B", 0.687, 0.5827, 0.6086], ["O", 0.9112, 0.1055, 0.4576], ["B", 0.0085, 0.4404, 0.8703], ["O", 0.6331, 0.6083, 0.4161], ["B", 0.3776, 0.0164, 0.8021], ["O", 0.6169, 0.7888, 0.5051], ["O", 0.933, 0.0829, 0.5455], ["O", 0.1437, 0.6862, 0.802], ["O", 0.3724, 0.0398, 0.7071], ["B", 0.6009, 0.6751, 0.5107], ["O", 0.1855, 0.1457, 0.6241], ["O", 0.8089, 0.2701, 0.6836], ["B", 0.8591, 0.566, 0.875]]}, "definitions": "The barrier for holes is the channel's valence edge less the insulator's, and that for electrons is the insulator's conduction edge less the channel's. By our own rule, the glass's valence edge passes over one filled level for every 20 anions, which in oxides usually puts it 0.2 to 0.7 eV under the highest, and with nitrogen can put it further. Its conduction edge passes over up to as many empty levels that are spread over fewer than ten atoms.", "run_times": ["r²SCAN and HSE06 on the channel's crystal in our DFT code (8 atoms): 279 s on 16 vCPUs (AMD EPYC).", "melt, quench and vibrations of the glass with PET-MAD, 6 runs (130 atoms): 1,594 to 1,760 s each on 4 vCPUs (Intel Xeon).", "r²SCAN relaxation of the glass in our DFT code, 6 runs (130 atoms): 505 to 1,236 s each on 16 vCPUs (AMD EPYC, Intel Xeon).", "levels of the glass in our DFT code, once with HSE06 and twice with dielectric-dependent PBE0, 6 runs (130 atoms): 222 to 370 s each on 16 vCPUs (AMD EPYC, Intel Xeon).", "melt and quench of the insulator on the channel with PET-MAD, 10 runs (280 atoms): 721 to 2,027 s each on 16 vCPUs (AMD EPYC, Intel Xeon).", "r²SCAN relaxation of the stack in our DFT code, 10 runs (280 atoms): 276 to 573 s each on 16 vCPUs (AMD EPYC, Intel Xeon)."]}